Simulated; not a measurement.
{"formula": "HfNbPd", "space_group": "P4/nmm", "property": "plasma frequency and Fermi velocity", "method": {"name": "r²SCAN", "program": "The DFT code and BoltzTraP2 26.3.1", "known_error": "In our tests on 28 metals, its plasma frequencies missed the measured ones by 13% in the median and were mostly too high, most of all in the magnets Fe and FeSn, at 1.7 and 2.6 times the measured."}, "notes": ["BoltzTraP2 interpolated the bands from 440 irreducible k-points. The sums over the Fermi surface are at 300 K, without spin–orbit coupling. The plasma frequency is Drude's, unscreened. All electrons are taken to have one mean free path λ, which isn't calculated. Correlations that make electrons heavier are left out."], "structure": {"origin_choice": 2, "cell": {"a": 3.415, "c": 9.313}, "sites": [["Hf", "2c", 0.25, 0.25, 0.2291], ["Nb", "2c", 0.25, 0.25, 0.5722], ["Pd", "2c", 0.25, 0.25, 0.9132]], "relaxed_in": "r²SCAN", "starting_structure": "a calculated one from the Alexandria database"}, "values": {"plasma_frequency_eV": 4.27, "rms_fermi_velocity_1e5_m_per_s": 4.27, "resistivity_times_mean_free_path_1e-16_ohm_m2": 12.4, "lowest_plasma_frequency_eV": 4.07, "highest_plasma_frequency_eV": 4.36, "resistivity_times_mean_free_path_along_best_axis_1e-16_ohm_m2": 11.5, "resistivity_times_mean_free_path_along_worst_axis_1e-16_ohm_m2": 14.7}, "ground_state": {"method": "r²SCAN", "program": "dft", "energy_above_hull_meV_per_atom": 15, "magnetic_order": "none"}, "notes_on_the_results": {"notes": ["The plasma frequency is 4.36 eV in the ab plane and 4.07 along c, with a root mean square of 4.27. On their own k-mesh, these sums have 0.69 states per eV and atom at the Fermi level.", "The resistivity times λ is 11.5 × 10⁻¹⁶ Ω m² in the ab plane and 14.7 along c, with a harmonic mean of 12.4."]}, "run_times": {"this_property": ["r²SCAN single point with band energies, 4 runs (6 atoms, 384 k-points): from 15 s (bands at 84 k-points) to 28 s (bands at 320 k-points) on 4 vCPUs (AMD EPYC), summing to 89 s.", "r²SCAN single point with band energies (6 atoms, 384 k-points, bands at 440 k-points): 10 s on 16 vCPUs (AMD EPYC).", "BoltzTraP2, band interpolation and Boltzmann transport, 3 runs (6 atoms, 6 bands): from 5 s (84 irreducible k-points) to 6 s (440 irreducible k-points) on 4 vCPUs (Intel Xeon), summing to 17 s.", "Together these used 9.7 vCPU-minutes."]}}